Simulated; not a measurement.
{"formula": "RbBa2IrO4", "space_group": "I4/mmm", "property": "magnetic ground state among collinear orders", "method": {"name": "r²SCAN", "program": "dft", "known_error": "On insulators without a U in our tests, it told rightly whether a magnet has a net moment or is an antiferromagnet in 124 of 135, missed measured ordered moments by 0.4 μB on average, and gave an order to 9 of 22 that really have none. Its competing phases and elements may have used any of our builds. Put on one zero, their energies agreed within 0.13 meV per atom in nine of ten, but about one magnetic run in fifty ended in another state."}, "notes": ["The moments are spins alone, and a site's is that within a sphere whose radius is about 0.4 of its atom's shortest bond. That holds only a third to three quarters of a 4d or 5d ion's spin.", "The values with spin–orbit coupling rest on a further run, with no atom moved and the spins started along c. All the others leave it out.", "The magnetic orders were compared without spin–orbit coupling, which is strong on Ir, and can change which is lowest."], "caution": "Some of these results are doubtful; see the notes after them.", "structure": {"cell": {"a": 6.422, "c": 7.168}, "sites": [["Rb", "2a", 0, 0, 0], ["Ba", "4d", 0, 0.5, 0.25], ["Ir", "2b", 0, 0, 0.5], ["O", "8h", 0.2844, 0.2844, 0]], "relaxed_in": "r²SCAN", "starting_structure": "a calculated one from the Alexandria database"}, "values": {"magnetic_order": "antiferromagnetic", "kind_of_order_is_decided_in_this_method": true, "net_moment_μB_per_formula_unit": 0.0, "site_moments_μB": {"Ir": [0.86, -0.86], "O": [0.23, -0.23, 0.04, -0.04]}, "with_spin_orbit": {"sizes_of_spin_moments_μB": {"Ir": 0.8, "O": {"from": 0.04, "to": 0.22}}}, "without_it_on_the_same_k_points": {"sizes_of_spin_moments_μB": {"Ir": 0.86, "O": {"from": 0.04, "to": 0.23}}}, "list_of_orders_from_another_structure_or_filling": [{"order": "spins opposed in half of the Ir–Ir pairs at 5.78 Å, half at 6.41 Å and all at 7.16 Å", "energy_meV_per_magnetic_atom": -81}, {"order": "the ground state's order (spins opposed in half of the Ir–Ir pairs at 5.78 Å, all at 6.41 Å and none at 7.16 Å)", "energy_meV_per_magnetic_atom": -31}, {"order": "spins opposed in all of the Ir–Ir pairs at 5.78 Å, none at 6.41 Å and none at 7.16 Å", "energy_meV_per_magnetic_atom": -3.5}, {"order": "spins opposed in half of the Ir–Ir pairs at 5.78 Å, none at 6.41 Å and all at 7.16 Å", "energy_meV_per_magnetic_atom": -1.7}, {"order": "parallel spins", "energy_meV_per_magnetic_atom": 0}]}, "ground_state": {"method": "r²SCAN", "program": "dft", "energy_above_hull_meV_per_atom": 44}, "notes_on_the_results": {"notes": ["By their coarse meshes of k-points, the list's energies can be several meV off.", "Spins are opposed in half of the Ir–Ir pairs at 5.78 Å and in all at 6.42 Å. The spins form alternating (110) layers, 4.5 Å apart.", "This is the lowest state found from nine collinear starts. The list's distances and energies, per Ir, are from rougher runs with fewer k-points, on the structure to which parallel spins first relaxed. With the two compared states relaxed and with the full k-points, this state lies 8.4 meV per Ir below parallel spins. The order that is lowest in the list ends 66 meV per Ir above this one. The list leaves out further states, from +9.9 up. In the list, the states at −31, −3.5, −1.7 and 0 are metals.", "The starting structure's symmetry leaves electrons in a partly filled degenerate level, which this order's lower symmetry splits. Parallel spins weren't found with the same distortion, so the small difference between the two may hold more than a coupling of the spins.", "In its magnetic order, a distortion strains the crystal by up to 1.8% and shifts atoms by up to 0.03 Å, which is averaged out in the structure that is given. Before that averaging, Ir has 4 O (2 at 1.89 and 2 at 2.02 Å).", "The list is from before parallel spins gained 167 meV per Ir, so its differences hold much of that gain, and aren't couplings of the spins.", "Without a U, the gap in r²SCAN of a compound with moments on an open d shell can be several times too narrow."]}}